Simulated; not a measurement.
{"formula": "Hg2GeO4", "space_group": "Fddd", "property": "point defect", "of": {"defect": "interstitial O"}, "method": {"name": "r²SCAN+rVV10 supercell at one k-point, searched from several starting structures in PBEsol, corrected for its size, and set against HSE06's band edges", "program": "VASP 6.6.1, with our DFT code for the band edges and the permittivity, and pydefect 0.10.1 for the correction"}, "notes": ["Charges from +2 to −2 were calculated, in a supercell of 56 atoms whose images lie 10.2 Å apart. There, at one mean-value k-point, away from Γ, VASP relaxed 18 defect structures with PBEsol, and then, with r²SCAN+rVV10, the best at each charge that the defect held. A relaxation stops, often at its first step in the second functional, once it is predicted to gain under 4 meV more in the first or 8 meV in the second, and that gain is counted. One that runs out of steps may have up to 50 meV left. The size correction (after Kumagai and Oba) uses a static permittivity of 8.8 to 14.6 by axis.", "By these energies the crystal can't form from O₂ at 1000 K and 1 bar (−1.10 eV for O), so, of the growths that its competing phases allow, the one that needs the least of that gas is taken, whether or not it is the best. These energies put the crystal 18 meV per atom above its competing phases of other formulas, which is within the functional's error, so it is taken as level with them, which narrows the chemical potentials' range or fixes them. From its element at 0 K, whatever else that would form, it costs 0.89 eV less.", "The remaining notes are on the crystal's structure and ground state.", "The gap in r²SCAN+rVV10 is typically 20 to 30% too narrow, by our tests."], "caution": "Some of these results are doubtful; see the notes after them.", "values": {"host_band_gap_eV": 2.29, "stable_charges": [2, 1, 0, -2], "further_charges_may_be_stable": true, "transition_levels": [{"charges": "+2/+1", "above_valence_band_eV": 0.36, "below_conduction_band_eV": 1.93}, {"charges": "+1/0", "above_valence_band_eV": 0.84, "below_conduction_band_eV": 1.45}, {"charges": "0/-2", "above_valence_band_eV": 1.85, "below_conduction_band_eV": 0.43}], "formation_energy_with_fermi_level_at_valence_band_top_eV": {"+2": 1.42, "+1": 1.78, "0": 2.62, "-1": 4.54, "-2": 6.32}, "formation_energy_with_fermi_level_in_mid_gap_eV": 2.62, "growth_for_these_energies": {"chemical_potentials_from_elements_at_0_K_eV": {"O": -0.89}, "in_equilibrium_with": ["the phases into which the crystal would decompose, in its place", "solid GeO₂ from the Materials Project", "solid HgO from the Materials Project", "solid Hg₆Ge₂O₇ (structure by analogy)"]}, "unpaired_electrons": {"+2": 0, "+1": 1, "0": 0, "-2": 0}, "capture_of_a_carrier": {"charge_before": 1, "captures": "electron", "zero_phonon_line_eV": 1.45, "relaxation_energy_eV": 1.13, "mean_phonon_energy_meV": 61, "huang_rhys_factor": null, "classical_barrier_to_nonradiative_capture_eV": 0.02, "emission_peak_if_radiative_eV": null, "emission_width_at_300_K_eV": null}}, "structure": {"origin_choice": 2, "cell": {"a": 6.639, "b": 10.483, "c": 11.529}, "sites": [["Hg", "16f", 0.125, 0.4512, 0.125], ["Ge", "8a", 0.125, 0.125, 0.125], ["O", "32h", 0.0187, 0.268, 0.4584]], "relaxed_in": "r²SCAN+rVV10", "starting_structure": "a measured one from the Crystallography Open Database"}, "ground_state": {"method": "r²SCAN+rVV10", "program": "our DFT code", "energy_above_hull_meV_per_atom": 18, "magnetic_order": "none"}, "notes_on_the_results": {"notes": ["Aligned by the mean electrostatic potential, HSE06's valence-band top lies 0.64 eV below r²SCAN+rVV10's, and its conduction-band bottom 0.28 eV above r²SCAN+rVV10's, whose gap is 1.37 eV with the supercell's settings. These values leave out spin–orbit coupling, which hardly changes the ground state's gap. Unless it is said below, a deep level stays put while those edges move, so its depth changes by that edge's shift.", "The level (0/−2) takes more than one electron at once, but there the charge −1 lies 0.07 eV higher, so near that a negative U isn't shown.", "At a charge of −2, it has 2 Ge at 1.90 to 2.01 Å and 1 Hg at 2.38 Å, and 3 O atoms have moved 0.7 to 0.8 Å away from it. At a charge of 0, it has 1 O at 1.49 Å and 1 Ge at 1.80 Å. At a charge of +1, with one unpaired electron and 60% of the atoms' spin on two O, it has 1 O at 1.37 Å. At a charge of +2, it has 1 O at 1.40 Å.", "At a charge of +1 the defect can capture an electron from the conduction-band bottom, which frees 1.45 eV. The atoms then move, by 10.5 amu^½ Å in mass-weighted distance, and give 1.13 eV to phonons, so the emission peaks at 0.31 eV. Of that relaxation, 0.24 eV is the correction for the cell's size, mostly for the ions' polarisation beyond it. The motion and its forces are only those within the cell. By the forces that set off that motion, the phonons' mean energy is 61 meV, and so the Huang–Rhys factor is 18. That makes the band 0.62 eV wide at half its height in the cold, and 0.68 eV at 300 K. The two states' parabolas cross 0.02 eV up, which is the classical barrier to capture without light. Any error in HSE06's gap passes into these energies. Stiff modes rule the phonons' mean energy, and far softer ones the atoms' motion, so that Huang–Rhys factor can't be trusted. By these energies so much of what the capture frees goes to phonons that it would hardly give light, so its peak and width are only for information. In our tests in GaN, this method's emission peaks were 0.15 to 0.9 eV too low.", "The level (+2/+1) lies inside r²SCAN's own valence band, and would leave the gap if it moved with that edge to HSE06's. By this method, the last hole at a charge of +2 is bound hardly more deeply, if at all, than one that traps itself in the perfect crystal, which gains perhaps 0.29 eV with its self-interaction avoided. So it may belong or pass to the host, and that charge may not be stable. Each charge's spin was chosen at a k-point that splits degenerate levels, and in PBEsol unless another came close there, so a higher one may be the true one. Only its likeliest places were calculated, so a lower one may have been missed. Only the nearest neighbours are listed, so longer bonds may be left out.", "The remaining notes are on the crystal's structure and ground state.", "Learned potentials relaxed some other structures of this formula and put them higher, and DFT didn't calculate them, so one may still be lower."], "on_the_method": {"known_error": "This sort of defect wasn't checked systematically, but donors' levels deeper than 0.1 eV were 0.4 eV from measured ones on average, and anion vacancies' 0.6 eV; formation energies were 0.5 eV off for Schottky and Frenkel pairs, nearly all in halides, and a like calculation of neutral oxygen vacancies was 0.8 eV off."}}, "run_times": {"this_property": ["Our DFT code, r²SCAN single point, 2 runs (14 atoms): 8 s (45 k-points) and 15 s (6×6×6 k-mesh) on 4 vCPUs (AMD EPYC).", "Our DFT code, r²SCAN single point with band energies, 3 runs (14 atoms): from 8 s (45 k-points, bands at 12 k-points) to 14 s (45 k-points, bands at 58 k-points) on 4 vCPUs (AMD EPYC), summing to 33 s.", "Our DFT code, HSE06 single point with band energies (14 atoms, 105 k-points, bands at 3 k-points): 2.0 min on 16 vCPUs (AMD EPYC).", "Our DFT code, r²SCAN DFPT Γ-point phonons, permittivity and Born charges with their ground state (14 atoms, 5×5×5 k-mesh, further k-points of its own for the field's response): 86 s on 16 vCPUs (AMD EPYC).", "pydefect, finite-size charge corrections, 23 runs: 1 to 3 s each on 4 vCPUs (AMD EPYC), summing to 42 s.", "Its runs, timed or not, include those on the perfect crystal, and any on an element, but not those behind its hull of competing phases."]}}